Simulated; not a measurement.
{"formula": "MgMnNiRh", "space_group": "F-43m", "property": "plasma frequency and Fermi velocity", "method": {"name": "r²SCAN", "program": "The DFT code and BoltzTraP2 26.3.1", "known_error": "In our tests on 28 metals, its plasma frequencies missed the measured ones by 13% in the median and were mostly too high, most of all in the magnets Fe and FeSn, at 1.7 and 2.6 times the measured."}, "notes": ["BoltzTraP2 interpolated the bands from 145 irreducible k-points. The sums over the Fermi surface are at 300 K, without spin–orbit coupling. The plasma frequency is Drude's, unscreened. All electrons are taken to have one mean free path λ, which isn't calculated. Correlations that make electrons heavier are left out.", "These are the figures of the magnetic order that is given, and can change much with that order.", "The remaining notes are on the crystal's structure and ground state.", "r²SCAN can give a metal moments that are too large, or that the real one lacks, and can choose the wrong order."], "structure": {"cell": {"a": 6.017}, "sites": [["Mg", "4a", 0, 0, 0], ["Mn", "4b", 0.5, 0.5, 0.5], ["Ni", "4c", 0.25, 0.25, 0.25], ["Rh", "4d", 0.75, 0.75, 0.75]], "relaxed_in": "r²SCAN", "starting_structure": "a calculated one from the Alexandria database"}, "values": {"plasma_frequency_eV": 4.99, "rms_fermi_velocity_1e5_m_per_s": 5.91, "resistivity_times_mean_free_path_1e-16_ohm_m2": 12.1, "spin_polarisation_of_current_percent": 3}, "ground_state": {"method": "r²SCAN", "program": "dft", "energy_above_hull_meV_per_atom": 39, "magnetic_order": "ferromagnetic"}, "notes_on_the_results": {"notes": ["The mean plasma frequency is 3.57 eV for the majority spin and 3.48 eV for the minority spin, which add in squares. In these sums the two spins have 0.16 and 0.21 states per eV and atom, with root-mean-square velocities of 6.47 and 5.46 × 10⁵ m/s. With one relaxation time, the current's spin polarisation is 3%, in favour of the majority spin."]}, "run_times": {"this_property": ["r²SCAN single point with band energies, 3 runs (4 atoms, 16×16×16 k-mesh, spin-polarised): from 20 s (bands at 56 k-points) to 67 s (bands at 320 k-points) on 4 vCPUs (Intel Xeon), summing to 1.8 min.", "BoltzTraP2, band interpolation and Boltzmann transport, 2 runs (4 atoms): 13 s (6 bands, 56 irreducible k-points) and 16 s (8 bands, 145 irreducible k-points) on 4 vCPUs (AMD EPYC).", "Together these used 9.3 vCPU-minutes."]}}